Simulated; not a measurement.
{"formula": "Rh4GeSi3", "space_group": "Pm", "property": "electric field gradients and quadrupole couplings", "method": {"name": "r²SCAN", "program": "dft", "known_error": "In our tests on 74 crystals, 83 quadrupole couplings of various elements lay typically 10% from the measured ones, and within 25% four times in five, though small ones can be far off."}, "notes": ["The gradients are for atoms at rest. Vzz is the tensor's principal value of largest size. A coupling is the size of eQVzz/h, for the isotope's tabulated quadrupole moment Q (Stone, IAEA, INDC(NDS)-0833, 2021). A site's number counts its element's sites in the structure's order."], "values": {"sites": {"Rh1": {"Vzz_1e21_V_per_m2": 5.81, "asymmetry": 0.79}, "Rh2": {"Vzz_1e21_V_per_m2": 6.29, "asymmetry": 0.46}, "Rh3": {"Vzz_1e21_V_per_m2": 6.42, "asymmetry": 0.62}, "Rh4": {"Vzz_1e21_V_per_m2": 6.18, "asymmetry": 0.51}, "Ge": {"Vzz_1e21_V_per_m2": -8.47, "asymmetry": 0.63, "Vzz_axis": "at 22° to its shortest bond (to Rh)", "isotope": "73Ge", "quadrupole_coupling_size_MHz": 40.1, "highest_NQR_line_MHz": 6.47}, "Si1": {"Vzz_1e21_V_per_m2": -3.19, "asymmetry": 0.49}, "Si2": {"Vzz_1e21_V_per_m2": -3.49, "asymmetry": 0.41}, "Si3": {"Vzz_1e21_V_per_m2": -3.52, "asymmetry": 0.49}}}, "structure": {"cell": {"a": 5.579, "b": 3.13, "c": 6.413, "beta": 90.17}, "sites": [["Rh", "1a", 0, 0, 0], ["Rh", "1a", 0.4952, 0, 0.0907], ["Rh", "1b", 0.0054, 0.5, 0.6048], ["Rh", "1b", 0.4975, 0.5, 0.5058], ["Ge", "1a", 0.8157, 0, 0.357], ["Si", "1a", 0.315, 0, 0.741], ["Si", "1b", 0.1889, 0.5, 0.2399], ["Si", "1b", 0.6855, 0.5, 0.8569]], "relaxed_in": "r²SCAN", "starting_structure": "a calculated one from the Open Quantum Materials Database"}, "ground_state": {"method": "r²SCAN", "program": "dft", "energy_above_hull_meV_per_atom": 10, "magnetic_order": "none"}, "notes_on_the_results": {"notes": ["By Löwdin's projections, Ge's p orbital along the axis of Vzz holds 1.01 electrons, and the two across it 0.87 each on average. These counts move charge from anions to cations, so they compare only between sites with like neighbours, and to about 0.03 electron. In our tests an imbalance of under 0.2 electron followed the gradient poorly.", "At Rh1, Rh2, Rh3, Rh4, Si1, Si2 and Si3, a coarser mesh of k-points may change the gradient by up to a quarter, or by 0.04 × 10²¹ V/m² where it is small."]}, "run_times": {"this_property": ["r²SCAN single point with electric field gradients, 2 runs (8 atoms): 24 s (1,568 k-points) and 45 s (3,420 k-points) on 16 vCPUs (AMD EPYC).", "r²SCAN single point (8 atoms, 756 k-points): 17 s on 16 vCPUs (AMD EPYC).", "Together these used 23 vCPU-minutes."]}}